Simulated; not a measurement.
{"formula": "MnTiO4", "space_group": "I-4m2", "property": "band gap", "method": {"name": "HSE06, without phonons or spin–orbit coupling", "program": "dft", "known_error": "In our tests on 44 magnetic insulators of 3d metals, HSE06 missed the measured gap, mostly an edge of absorption, by 0.7 eV on average, and was usually too wide."}, "notes": ["The least direct gap is taken within one spin.", "Coordinates of k are in the reciprocal axes of the conventional cell.", "The remaining notes are on the crystal's structure and ground state.", "r²SCAN+U can choose the wrong magnetic order, or give one to a crystal that really has none."], "values": {"band_gap_eV": 1.63, "gap_type": "between opposite spins", "valence_top_at": "zone-boundary point k = (0.5, 0.5, 0)", "conduction_bottom_at": "zone-boundary point k = (0, 0, 1)", "least_direct_gap_eV": 1.84, "least_direct_gap_at": "zone-boundary point k = (0, 0, 1)", "sizes_of_the_largest_moments_within_atomic_spheres_μB": {"Mn": 2.63}}, "structure": {"cell": {"a": 3.741, "c": 9.356}, "sites": [["Mn", "2a", 0, 0, 0], ["Ti", "2c", 0, 0.5, 0.25], ["O", "4e", 0, 0, 0.2013], ["O", "4f", 0, 0.5, 0.038]], "relaxed_in": "r²SCAN+U (U = 1.7 eV on Mn and 1.4 eV on Ti)", "starting_structure": "a calculated one from the Alexandria database"}, "ground_state": {"method": "r²SCAN+U", "program": "dft", "energy_above_hull_meV_per_atom": 58, "band_gap_eV": 0.69, "magnetic_order": "ferromagnetic"}, "notes_on_the_results": {"notes": ["The valence top is in the minority spin, and the conduction bottom in the other.", "The remaining notes are on the crystal's structure and ground state.", "Another structure of this formula, one from Alexandria in space group P2_1/c, lies 39 meV per atom below the crystal."]}, "run_times": {"this_property": ["HSE06 single point with band energies (6 atoms, 147 k-points, bands at 4 k-points, spin-polarised): 15 s on 16 vCPUs (AMD EPYC)."]}}